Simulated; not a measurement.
{"formula": "CsH3P2O6", "space_group": "P-1", "property": "electronic permittivity and Born charges", "method": {"name": "HSE06 perturbation theory, with the ions held, on the structure from r²SCAN", "program": "dft", "known_error": "In our tests of HSE06 on 19 crystals without moments, the electronic permittivity was typically 2% from the measured one, and at worst 35% too low, but no tested crystal was molecular or hydrogen-bonded."}, "notes": ["The indices and the reflectance, at normal incidence, hold well below the gap and above the vibrations, and the polarisability is by Clausius and Mossotti's relation. A single permittivity is a mean over directions, and the single index and the reflectance follow from the mean electronic permittivity. The principal indices are listed lowest first, and the birefringence is their spread.", "Tensors have x along a and y in the plane of a and b, and a Born tensor is that of the atom at its site's listed position, with a row for each direction of the field. An element's sites are numbered in the structure's order.", "The structure's stability wasn't tested in HSE06.", "The remaining notes are on the crystal's structure and ground state.", "The gap in r²SCAN is typically 20 to 30% too narrow, by our tests."], "values": {"electronic_permittivity": 2.35, "refractive_index": 1.53, "principal_refractive_indices": [1.516, 1.536, 1.543], "birefringence": 0.027, "reflectance_below_the_gap": 0.044, "electronic_polarisability_Å3_per_formula_unit": 12.7, "electronic_permittivity_tensor": [[2.37, 0.01, -0.02], [0.01, 2.37, 0], [-0.02, 0, 2.3]], "born_charges_e": [{"site": "Cs", "mean": 1.34, "tensor": [[1.36, -0.02, -0.01], [0.03, 1.34, -0.03], [-0.04, 0, 1.31]]}, {"site": "H1", "mean": 0.84, "tensor": [[1.61, 0.03, -0.64], [-0.47, 0.29, 0.21], [-0.69, -0.03, 0.62]]}, {"site": "H2", "mean": 0.99, "tensor": [[0.99, 1.2, 0.31], [0.7, 1.47, 0.35], [0.37, 0.7, 0.5]]}, {"site": "H3", "mean": 1.06, "tensor": [[0.53, -0.42, 0.13], [-1.04, 2.19, -0.49], [0.39, -0.71, 0.46]]}, {"site": "P1", "mean": 2.72, "tensor": [[2.71, -0.26, 0.35], [0.17, 2.95, 0.18], [0.06, -0.12, 2.5]]}, {"site": "P2", "mean": 2.73, "tensor": [[2.88, -0.1, -0.24], [0.35, 2.68, -0.29], [-0.1, 0.04, 2.61]]}, {"site": "O1", "mean": -1.6, "tensor": [[-2.03, 0.61, 0.36], [0.71, -1.59, -0.22], [0.46, -0.07, -1.19]]}, {"site": "O2", "mean": -1.49, "tensor": [[-1.66, 0.44, 0.5], [0.55, -1.63, -0.45], [0.49, -0.45, -1.18]]}, {"site": "O3", "mean": -1.67, "tensor": [[-2.4, -0.69, -0.2], [-0.62, -1.45, -0.11], [-0.34, -0.31, -1.16]]}, {"site": "O4", "mean": -1.62, "tensor": [[-1.24, -0.23, 0.07], [-0.09, -2.66, 0.41], [0.03, 0.58, -0.95]]}, {"site": "O5", "mean": -1.7, "tensor": [[-1.15, 0.03, 0.13], [0.16, -2.18, 0.83], [0.05, 0.76, -1.78]]}, {"site": "O6", "mean": -1.58, "tensor": [[-1.61, -0.59, -0.75], [-0.47, -1.39, -0.38], [-0.69, -0.38, -1.74]]}]}, "structure": {"cell": {"a": 7.468, "b": 7.588, "c": 7.822, "alpha": 88.66, "beta": 64.75, "gamma": 61.62}, "sites": [["Cs", "2i", 0.0403, 0.3026, 0.2704], ["H", "2i", 0.0901, 0.7945, 0.2584], ["H", "2i", 0.3841, 0.2107, 0.8257], ["H", "2i", 0.4585, 0.7097, 0.6775], ["P", "2i", 0.3482, 0.0323, 0.6356], ["P", "2i", 0.4552, 0.5712, 0.1435], ["O", "2i", 0.1384, 0.2105, 0.6382], ["O", "2i", 0.2398, 0.7944, 0.1977], ["O", "2i", 0.3446, 0.41, 0.876], ["O", "2i", 0.3353, 0.8346, 0.6458], ["O", "2i", 0.3828, 0.4503, 0.2873], ["O", "2i", 0.4002, 0.0672, 0.8009]], "relaxed_in": "r²SCAN", "starting_structure": "a calculated one from the Materials Project"}, "ground_state": {"method": "r²SCAN", "program": "dft", "energy_above_hull_meV_per_atom": 38, "magnetic_order": "none"}, "run_times": {"this_property": ["HSE06 single point (24 atoms, 8 k-points): 13 s on 16 vCPUs (Intel Xeon).", "HSE06 DFPT permittivity and Born charges with their ground state (24 atoms, 8 k-points, further k-points of its own for the field's response): 87 s on 16 vCPUs (Intel Xeon).", "Together these used 27 vCPU-minutes."]}}